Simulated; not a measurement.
{"property": "migration barrier of a dopant or an impurity", "host": "ZrSiO4", "host_structure": "zircon-type", "guest": "Mn", "defect": "interstitial Mn", "charge": 0, "unpaired_electrons": 3, "choice_of_charge": "A rough first look in r²SCAN tried the charges +3, +2, +1 and 0. This one was taken as the lowest of those over part of the gap. It needn't be the stable one at a given Fermi level.", "definition": "The highest point of the lowest path that was found on which the guest can travel without end in at least one direction, counted from the defect's lowest form (a form is a relaxed local minimum), at a fixed charge and spin. As for diffusion in equilibrium, the path needn't pass through that form, though a guest that starts there has to get out of it first. The guest may take a host atom's site while that atom stays beside it (within 3.3 Å for the lowest form, unless the path has a lower one, and about 4.7 Å on the way, or 0.3 Å more in the larger cell). It leaves out the energy to form the defect, and any trapping at others.", "method": "Plane-wave PAW DFT in our DFT code, on the host's r²SCAN lattice, with the supercell fixed and all atoms free. Forms were relaxed from many starts and joined by climbing-image elastic bands, in r²SCAN at 420 eV, in 96 sites with one mean-value k-point. The search then went on from its low forms and hops in 324 sites with the Γ point. In all it took 59 relaxations and 38 bands in r²SCAN. r²SCAN's barrier is from single points on the deciding structures, at 520 eV with one mean-value k-point. HSE06's adds to each of those the change from r²SCAN to HSE06 in the 96-site cell, where both relaxed the forms and the bands. HSE06 had no search of its own. The number of unpaired electrons was held, and a path on which it changes could be lower. There is no zero-point, thermal, spin–orbit or added dispersion term.", "known_errors": "Against measured barriers of interstitials, r²SCAN missed 13 in covalent semiconductors, mostly silicon, by 0.11 eV on average (at worst 0.75 too low); 5 of H, Li and He in TiO₂, SnO₂ and In₂O₃ by 0.42 eV on average (at worst 1.15 too low); and 10 loosely measured ones, most in nitrides, by 0.43 eV on average (at worst 1.15 too low). HSE06 did about as well. None was of a halogen or in HfO₂, ZrO₂ or Al₂O₃, and a measured barrier can include trapping or be along a harder direction. The search can miss a lower form or path. A second one, with other random starts and twice the effort, moved 3 of 97 barriers by over 0.1 eV. VASP, on the same structures, came within 0.02 eV of 18 r²SCAN barriers of closed-shell defects in hosts with a gap, on average, and 0.11 at worst.", "migration_barrier_eV": {"r2SCAN": 0.09, "HSE06": 0.2}, "r2SCAN_barrier_is_for_travel": "along [0 0 1]", "directions": {"about": "These are r²SCAN's as relaxed, and those by extent count from form A. Directions and planes are in the conventional cell, and stand for their equivalents, which together may span more dimensions than one path does. All but the lowest had a lighter search, and so are upper bounds.", "r2SCAN_barriers_by_extent_of_travel_eV": {"along [0 0 1]": 0.09, "in all three dimensions": 2.97}}, "path": {"about": "Structures and energies here are r²SCAN's as relaxed, before the final single points, and energies count from form A. A letter stands for all of a form's copies by symmetry, and a hop may be taken either way. Up to five of the lowest forms are listed, with those on the path. Other atoms than those named may lie well off their sites.", "forms": {"A": {"r2SCAN_energy_eV": 0.0, "is": "Mn between the sites. Nearest to the guest are 4 O at 2.04 to 2.10 Å, 2 O at 2.45 to 2.47 Å and 2 Zr at 2.54 Å."}}, "hops": [{"hop": 1, "between": ["A", "A"], "largest_moves": "Mn by 1.5 Å", "r2SCAN_energies_along_it_eV": [0.0, 0.03, 0.09, 0.04, 0.0], "is_the_highest": true, "its_moments_or_occupations_change_on_the_way": true}], "a_sequence_of_hops_that_repeats": [1], "at_the_highest_saddle": "Nearest to the guest are 4 O at 2.00 to 2.13 Å."}, "r2SCAN_as_relaxed_by_sites_in_the_supercell_eV": {"96": 0.08, "324": 0.09, "96, for the larger cell's form and saddle": 0.08}, "structures": {"about": "The cells are the host's r²SCAN ones. The atoms are those within 4.5 Å of the guest, in Å from it, as r²SCAN relaxed them. The saddle needn't lie beside the lowest form.", "space_group": "I4_1/amd (141)", "conventional_cell_ang": [[6.624, 0.0, 0.0], [0.0, 6.624, 0.0], [0.0, 0.0, 5.988]], "supercell_ang": [[-9.935, 9.935, 8.982], [9.935, -9.935, 8.982], [9.935, 9.935, -8.982]], "lowest_form": ["Mn 0.00 0.00 0.00", "O -0.59 -1.93 0.27", "O -0.59 1.93 -0.30", "O 1.67 0.47 1.18", "O 1.66 -0.48 -1.21", "O -1.69 0.45 1.72", "O -1.69 -0.45 -1.75", "Zr 1.67 -1.75 0.77", "Zr 1.67 1.74 -0.80", "Si -1.83 1.76 0.75", "Si -1.83 -1.77 -0.78", "O 0.35 -1.66 2.65", "O 0.36 1.65 -2.68", "Si 1.61 1.70 2.24", "Si 1.61 -1.70 -2.27", "Zr -1.75 -1.71 2.24", "Zr -1.75 1.70 -2.27", "O -3.01 -1.69 0.32", "O -3.01 1.68 -0.35", "O 1.63 2.92 1.18", "O 1.63 -2.93 -1.21", "O 0.36 1.68 3.28", "O 0.36 -1.69 -3.31", "O -1.84 2.91 1.87", "O -1.84 -2.91 -1.90", "O 3.75 1.65 -0.36", "O 3.75 -1.65 0.33", "O 2.82 -1.70 2.70", "O 2.82 1.69 -2.73", "O 1.55 -3.84 1.16", "O 1.55 3.83 -1.18", "Si 1.57 -1.66 3.73", "Si 1.57 1.65 -3.76", "Zr -1.73 1.67 3.75", "Zr -1.73 -1.67 -3.77", "O -1.73 -0.44 4.13"], "highest_saddle": ["Mn 0.00 0.00 0.00", "O -0.45 -1.89 0.48", "O 1.89 0.46 -0.51", "O -0.51 1.79 1.01", "O -1.78 0.52 -1.05", "Zr 1.78 -1.77 -0.02", "Si -1.79 1.80 -0.02", "O 1.67 -0.46 1.90", "O 0.47 -1.67 -1.93", "Zr 1.71 1.67 1.48", "Zr -1.66 -1.70 -1.51", "Si -1.70 -1.72 1.51", "Si 1.73 1.71 -1.55", "O -1.63 -0.44 2.51", "O 0.45 1.64 -2.55", "O -2.89 -1.67 0.41", "O 1.68 2.89 -0.45", "O -2.94 1.74 1.09", "O -1.73 2.95 -1.13", "O 0.43 1.64 3.38", "Si 1.68 -1.68 2.98", "O -1.63 -0.43 -3.41", "Zr -1.67 1.67 3.00", "Si 1.68 -1.67 -3.01", "Zr -1.66 1.68 -3.03", "O 1.74 -2.92 1.94", "O 2.93 -1.73 -1.97", "O 3.85 -1.64 0.39", "O 1.65 -3.85 -0.43", "O -1.73 -2.90 2.61", "O 3.79 1.68 1.07", "O -1.68 -3.79 -1.11", "O 2.91 1.73 -2.64", "O 0.44 -1.69 4.04", "O 1.69 -0.44 -4.07"]}, "warnings_in_any_run_including_those_set_aside": {"cutoff_below_recommended": "The cutoff of 420 eV is below the recommended 500 eV.", "changed_orbitals": "An atom's p, d or f electrons moved to other orbitals or atoms between two SCF runs.", "changed_spin": "The magnetic moment of an atom or the cell changed by 0.7 Bohr magnetons between two SCF runs.", "neb_electronic_states": "The barrier may be based on energies from two different electronic states.", "neb_end_point": "The last end point is at least 2.520 eV higher than another geometry on the same side of the energy maximum, so the barrier from this end point is underestimated."}, "run_times": ["a first look at one charge, with several r²SCAN relaxations side by side, in our DFT code (97 atoms): 749 s on 16 vCPUs (AMD EPYC).", "a stretch of the search, which is many r²SCAN relaxations and elastic bands, in our DFT code, 2 runs (97 atoms): 3,890 to 6,259 s each on 16 vCPUs (AMD EPYC).", "r²SCAN single point, in our DFT code, 4 runs (97 atoms): 18 to 36 s each on 16 vCPUs (AMD EPYC).", "a stretch of the search, which is many r²SCAN relaxations and elastic bands, in our DFT code (325 atoms): 3,231 s on 32 vCPUs (AMD EPYC).", "r²SCAN single point, at the higher cutoff and on the finer mesh, in our DFT code, 2 runs (325 atoms): 209 to 210 s each on 16 vCPUs (AMD EPYC).", "relaxations in r²SCAN and then in HSE06, in our DFT code (97 atoms): 186 s on 16 vCPUs (AMD EPYC).", "elastic bands in r²SCAN and then in HSE06, with their ends' relaxations, in our DFT code (97 atoms): 1,134 s on 16 vCPUs (AMD EPYC).", "HSE06 single point, in our DFT code (97 atoms): 126 s on 16 vCPUs (AMD EPYC)."]}